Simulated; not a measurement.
{"material": "amorphous SiO₂/largely crystalline HfO₂ with an oxide layer of 75% B and 25% Ba", "family": "dipole layers between amorphous silica and largely crystalline hafnia", "design": {"dopant": "B", "codopant": "Ba", "share": 25}, "added_cations_1e14_per_cm2": {"B": 5.44, "Ba": 1.81}, "method": "Learned potentials made this structure. NEP89 quenched the two films, and PET-MAD relaxed them, and then, with every mass set to 25 u, melted the middle of the stack at 5000 K, held it at 3200 K for 4.5 ps, cooled it to 1400 K in 9 ps and then to 100 K, and relaxed it. r²SCAN at 500 eV (PAW, Γ point, dipole correction) then relaxed it for up to 12 steps, towards 0.12 eV/Å. Atoms tagged 0 stayed where the potentials put them, and those tagged 2 moved as one body. The undoped stacks' and crystalline oxides' values were calculated beforehand in the DFT code, with the same PAW files. A threshold shift is the vacuum step of a blank, which is the same stack with a layer of HfO₂, less this stack's.", "check_against_measurements": "This method missed its check: for six elements, differences between mean shifts were 0.32 V off, where 0.25 was allowed and predicting no change gives 0.44. That supports a large change's direction, and not its size. The other quantities are unchecked. No measured shift was compared for B. No measured shift was compared for Ba.", "limits": "There is no silicon channel, gate metal or fixed charge, and the layer was put at the interface by hand. The potentials have no explicit long-range electrostatics. PET-MAD's energies favour large dipoles more than r²SCAN's do, so it probably exaggerates differences between layers. The slab's free faces can set its gap. The melt's height is fixed by an assumed volume for each oxide, which the added thickness mostly repeats.", "note": "This is one small glass. Its step scatters from glass to glass by 0.6 to 1.2 V, depending on the layer, so only the mean of many is a prediction. A state's shares are as the DFT code divides it among the atoms, and another division would give other shares.", "zero_of_the_shifts": "The blank only adds HfO₂ to HfO₂, which should shift nothing, yet its vacuum step lies 0.26 ± 0.05 V from that of the stack with no layer, for an unknown cause. So the zero of these shifts is unsure by about that much, and those from the blank were mostly more negative than the measured ones.", "threshold_shift_of_all_cells_V": {"mean": -0.662, "standard_error": 0.083, "cells": 128, "mean_from_the_stack_with_no_layer": -0.397}, "r2SCAN": {"vacuum_step_hafnia_less_silica_eV": -1.232, "slab_gap_eV": 3.926, "highest_filled_state_shares": {"O": 0.94, "Si": 0.05, "Hf": 0.0, "Ba": 0.01, "B": 0.0}, "lowest_empty_state_shares": {"O": 0.41, "Si": 0.0, "Hf": 0.59, "Ba": 0.0, "B": 0.0}, "threshold_shift_V": -0.353, "largest_force_left_eV_per_angstrom": 0.071, "dopants": {"B": {"effective_coordination_number": 2.97, "oxygen_bond_angstrom": 1.372, "share_of_its_oxygens_on_Si": 0.21, "share_of_its_oxygens_on_Hf": 0.5}, "Ba": {"effective_coordination_number": 4.95, "oxygen_bond_angstrom": 2.711, "share_of_its_oxygens_on_Si": 0.6, "share_of_its_oxygens_on_Hf": 0.5}}, "Si_O_Si_bridges": 45, "oxygens_on_one_Si": 6, "O_O_bonds": 0}, "structure_from_the_learned_potentials": {"cell_angstrom": [10.5, 10.5, 29.0], "elements": "O O Si O O O O Si O O O Si O O O Si O Si Si O O O O O O O Si O Si Si O O O Si O O Si O Si O Si O O O O Si O O Si O Si O O O O Si O O Si O O Si Si O O Si Si O Si Si O O O Hf O Hf O Hf Hf Hf Hf Hf O O O O O Hf O O O O O O O Hf O Hf O Hf O Hf O O Hf O Hf O Hf O O O Hf O O O O Hf O O O O O Hf O Hf Hf O O O Hf O Hf O O O O Hf O Hf O O O O O O O Ba O B O O Ba B O B O B O O B B O", "tags": "0111011001111001111101001101100101010000011001100000110001111011000011011112221212222212111212112221222111221211112221221212112112111111222221211111111111111111111", "positions_angstrom": [[8.967, 6.445, 8.38], [9.905, 0.498, 13.063], [1.34, 3.582, 12.331], [4.928, 6.742, 10.003], [9.405, 0.626, 8.266], [8.475, 6.152, 12.613], [9.115, 4.845, 10.426], [9.169, 3.607, 6.511], [5.308, 5.463, 5.552], [5.616, 2.952, 13.696], [7.997, 8.91, 12.489], [7.602, 7.398, 12.005], [3.749, 8.192, 11.919], [7.286, 8.563, 8.143], [1.901, 3.538, 7.793], [0.729, 0.572, 12.112], [8.44, 0.37, 10.664], [2.066, 4.361, 9.228], [9.633, 10.435, 9.688], [2.786, 9.522, 9.896], [4.008, 9.13, 7.632], [3.664, 4.648, 9.27], [6.119, 5.39, 7.984], [0.86, 5.498, 9.053], [6.115, 10.031, 10.919], [7.077, 0.973, 12.835], [3.455, 10.267, 8.628], [7.754, 3.594, 12.296], [3.055, 9.558, 11.497], [6.698, 5.622, 6.433], [3.082, 10.198, 5.47], [0.409, 0.485, 10.518], [2.336, 0.606, 7.804], [7.467, 10.289, 11.794], [7.866, 4.524, 6.086], [1.417, 1.973, 12.476], [9.377, 0.523, 6.639], [7.292, 7.122, 6.077], [1.704, 3.716, 6.19], [3.676, 7.601, 5.337], [1.979, 0.696, 6.209], [1.723, 9.819, 12.388], [6.068, 7.164, 12.421], [3.804, 6.419, 7.517], [4.608, 0.813, 9.15], [2.181, 4.337, 15.301], [5.775, 2.246, 11.057], [8.884, 2.026, 6.186], [8.414, 7.812, 9.054], [9.402, 3.874, 8.096], [4.685, 5.792, 8.708], [0.396, 0.261, 6.061], [1.779, 3.814, 10.764], [2.115, 4.087, 13.685], [2.661, 4.949, 5.627], [9.754, 5.168, 9.001], [0.123, 4.007, 5.828], [10.348, 4.206, 12.569], [6.547, 2.511, 12.489], [4.098, 5.584, 12.39], [7.708, 7.365, 10.415], [7.172, 8.71, 6.509], [8.914, 4.685, 12.0], [3.926, 0.434, 11.75], [8.358, 9.813, 6.14], [4.127, 9.036, 6.016], [3.829, 6.07, 5.934], [2.122, 2.226, 5.633], [4.628, 6.836, 11.624], [5.125, 0.81, 10.69], [5.762, 9.239, 5.843], [9.638, 8.826, 9.421], [0.362, 0.896, 15.226], [7.121, 3.154, 18.124], [2.158, 1.813, 17.947], [3.868, 9.352, 22.128], [0.366, 5.47, 23.608], [2.115, 1.515, 23.232], [3.911, 8.359, 18.276], [7.364, 4.108, 22.138], [5.596, 5.742, 19.532], [2.116, 6.767, 23.236], [9.106, 5.518, 21.657], [7.368, 7.915, 23.663], [9.104, 0.267, 21.645], [0.366, 7.913, 23.659], [3.977, 9.653, 19.982], [0.366, 4.104, 22.134], [9.019, 9.206, 18.324], [7.296, 2.726, 16.165], [5.386, 1.867, 17.854], [5.619, 8.237, 21.848], [7.518, 1.568, 19.287], [2.115, 5.517, 21.653], [0.383, 6.872, 19.739], [0.427, 8.388, 18.234], [7.363, 2.662, 23.661], [7.365, 9.353, 22.129], [9.112, 2.991, 21.845], [9.181, 5.58, 19.481], [9.115, 8.237, 21.845], [0.365, 9.352, 22.13], [7.36, 0.22, 23.603], [2.053, 4.316, 18.184], [7.191, 8.312, 18.206], [0.398, 9.616, 19.968], [9.112, 1.517, 23.231], [5.614, 2.991, 21.847], [2.148, 0.504, 19.556], [5.617, 5.519, 21.655], [5.584, 9.648, 17.913], [7.526, 6.83, 19.536], [0.456, 2.98, 18.306], [3.342, 3.421, 15.98], [3.867, 0.218, 23.602], [2.117, 2.988, 21.842], [0.366, 2.661, 23.654], [9.161, 0.329, 19.506], [5.613, 0.268, 21.643], [3.866, 7.912, 23.659], [9.114, 5.58, 15.578], [2.116, 8.238, 21.844], [7.299, 4.355, 19.935], [5.617, 6.766, 23.241], [5.512, 4.416, 17.974], [3.768, 3.114, 18.308], [5.614, 1.513, 23.232], [7.238, 9.646, 19.994], [3.895, 4.38, 19.985], [0.358, 0.22, 23.601], [5.593, 0.502, 19.488], [9.089, 3.948, 18.087], [2.069, 5.752, 19.572], [9.673, 6.634, 17.641], [2.204, 9.514, 18.207], [0.332, 4.322, 19.994], [7.363, 5.471, 23.619], [9.115, 6.768, 23.241], [3.863, 2.66, 23.661], [3.866, 4.104, 22.136], [2.113, 0.265, 21.649], [3.856, 1.68, 19.818], [3.866, 5.47, 23.61], [3.744, 6.907, 19.72], [7.784, 7.376, 16.442], [2.074, 6.98, 17.646], [0.654, 4.231, 15.962], [5.35, 5.417, 14.535], [3.651, 7.935, 16.225], [8.343, 2.392, 15.385], [5.538, 7.1, 18.036], [9.27, 3.318, 14.976], [4.698, 1.242, 15.242], [0.033, 0.301, 16.465], [2.645, 5.908, 15.5], [9.835, 4.422, 15.526], [0.234, 9.48, 16.532], [8.856, 6.567, 16.518], [10.005, 1.113, 17.49], [0.321, 1.659, 19.81], [2.76, 6.948, 16.393], [9.792, 0.851, 14.379], [8.538, 1.115, 14.928]]}, "structure_after_r2SCAN": {"cell_angstrom": [10.5, 10.5, 29.0], "elements": "O O Si O O O O Si O O O Si O O O Si O Si Si O O O O O O O Si O Si Si O O O Si O O Si O Si O Si O O O O Si O O Si O Si O O O O Si O O Si O O Si Si O O Si Si O Si Si O O O Hf O Hf O Hf Hf Hf Hf Hf O O O O O Hf O O O O O O O Hf O Hf O Hf O Hf O O Hf O Hf O Hf O O O Hf O O O O Hf O O O O O Hf O Hf Hf O O O Hf O Hf O O O O Hf O Hf O O O O O O O Ba O B O O Ba B O B O B O O B B O", "tags": "0111011001111001111101001101100101010000011001100000110001111011000011011112221212222212111212112221222111221211112221221212112112111111222221211111111111111111111", "positions_angstrom": [[8.967, 6.445, 8.38], [9.902, -0.05, 12.915], [1.298, 3.394, 12.232], [4.929, 6.746, 9.996], [9.405, 0.626, 8.266], [8.625, 6.224, 12.611], [9.172, 4.855, 10.447], [9.169, 3.607, 6.511], [5.308, 5.463, 5.552], [5.662, 2.952, 13.637], [7.789, 8.886, 12.573], [7.604, 7.359, 12.031], [4.05, 8.328, 11.967], [7.286, 8.563, 8.143], [1.901, 3.538, 7.793], [0.706, 0.31, 12.022], [8.507, 0.239, 10.647], [2.056, 4.349, 9.218], [9.67, 10.344, 9.625], [2.881, 9.491, 9.918], [4.008, 9.13, 7.632], [3.651, 4.658, 9.278], [6.119, 5.39, 7.984], [0.86, 5.498, 9.053], [6.139, 10.115, 10.92], [7.205, 1.056, 12.79], [3.455, 10.267, 8.628], [7.816, 3.679, 12.29], [3.198, 9.584, 11.5], [6.698, 5.622, 6.433], [3.082, 10.198, 5.47], [0.501, 0.24, 10.419], [2.336, 0.606, 7.804], [7.496, 10.288, 11.796], [7.866, 4.524, 6.086], [1.045, 1.816, 12.352], [9.377, 0.523, 6.639], [7.292, 7.122, 6.077], [1.704, 3.716, 6.19], [3.676, 7.601, 5.337], [1.979, 0.696, 6.209], [1.861, 9.739, 12.388], [6.12, 6.865, 12.396], [3.804, 6.419, 7.517], [4.608, 0.813, 9.15], [2.162, 3.584, 15.146], [5.859, 2.308, 11.008], [8.884, 2.026, 6.186], [8.414, 7.812, 9.054], [9.402, 3.874, 8.096], [4.685, 5.792, 8.708], [0.396, 0.261, 6.061], [1.744, 3.663, 10.684], [2.267, 3.584, 13.522], [2.661, 4.949, 5.627], [9.754, 5.168, 9.001], [0.123, 4.007, 5.828], [10.429, 4.219, 12.613], [6.63, 2.585, 12.443], [3.866, 5.691, 12.362], [7.735, 7.435, 10.442], [7.172, 8.71, 6.509], [9.008, 4.738, 12.029], [3.969, 0.529, 11.744], [8.358, 9.813, 6.14], [4.127, 9.036, 6.016], [3.829, 6.07, 5.934], [2.122, 2.226, 5.633], [4.633, 6.824, 11.618], [5.164, 0.89, 10.664], [5.762, 9.239, 5.843], [9.693, 8.761, 9.31], [0.353, 0.052, 15.107], [7.013, 2.306, 17.936], [2.029, 0.975, 17.776], [3.751, 8.497, 21.925], [0.25, 4.616, 23.404], [1.998, 0.66, 23.028], [3.811, 7.548, 18.133], [7.247, 3.253, 21.935], [5.473, 4.884, 19.321], [2.0, 5.912, 23.033], [8.989, 4.663, 21.453], [7.251, 7.061, 23.459], [8.987, -0.588, 21.441], [0.249, 7.058, 23.455], [3.87, 8.82, 19.798], [0.249, 3.25, 21.93], [8.895, 8.347, 18.113], [7.245, 1.814, 15.987], [5.298, 1.035, 17.652], [5.502, 7.382, 21.644], [7.409, 0.722, 19.105], [1.998, 4.662, 21.449], [0.248, 6.011, 19.546], [0.298, 7.542, 18.052], [7.246, 1.808, 23.457], [7.248, 8.499, 21.925], [8.996, 2.136, 21.641], [9.07, 4.724, 19.27], [8.998, 7.382, 21.641], [0.248, 8.498, 21.926], [7.243, -0.634, 23.399], [1.919, 3.479, 17.981], [7.085, 7.447, 17.996], [0.261, 8.764, 19.773], [8.995, 0.662, 23.027], [5.497, 2.136, 21.643], [2.026, -0.329, 19.369], [5.5, 4.665, 21.451], [5.493, 8.791, 17.747], [7.403, 5.966, 19.319], [0.339, 2.118, 18.139], [3.249, 2.604, 15.836], [3.75, -0.637, 23.398], [2.001, 2.133, 21.638], [0.249, 1.806, 23.45], [9.04, -0.53, 19.309], [5.496, -0.587, 21.439], [3.749, 7.057, 23.455], [9.042, 4.725, 15.324], [1.999, 7.383, 21.641], [7.186, 3.497, 19.729], [5.5, 5.912, 23.037], [5.414, 3.573, 17.762], [3.651, 2.263, 18.084], [5.497, 0.659, 23.028], [7.131, 8.784, 19.792], [3.777, 3.53, 19.767], [0.241, -0.635, 23.398], [5.495, -0.334, 19.284], [8.985, 3.089, 17.869], [1.953, 4.905, 19.375], [9.537, 5.77, 17.42], [2.075, 8.665, 18.056], [0.217, 3.47, 19.796], [7.246, 4.616, 23.415], [8.998, 5.913, 23.037], [3.746, 1.805, 23.457], [3.749, 3.249, 21.932], [1.996, -0.59, 21.445], [3.752, 0.831, 19.602], [3.749, 4.615, 23.407], [3.637, 6.062, 19.541], [7.646, 6.478, 16.2], [1.949, 6.169, 17.509], [0.598, 3.404, 15.658], [5.216, 5.343, 14.525], [3.517, 7.178, 16.081], [8.301, 1.499, 15.214], [5.409, 6.247, 17.821], [9.197, 2.435, 14.762], [4.948, 0.858, 14.851], [-0.03, -0.586, 16.31], [2.597, 5.127, 15.437], [9.774, 3.569, 15.26], [0.131, 8.587, 16.33], [8.745, 5.69, 16.279], [9.929, 0.211, 17.34], [0.196, 0.816, 19.649], [2.641, 6.181, 16.282], [9.792, 0.067, 14.268], [8.527, 0.198, 14.839]]}, "run_times": ["melt and quench of 2 cells with the learned potential PET-MAD, 64 runs (163 atoms): 2,264 to 5,945 s each on 4 vCPUs (AMD EPYC, Intel Xeon).", "r²SCAN relaxation, 128 runs (163 atoms): 100 to 1,123 s each on 16 vCPUs (AMD EPYC, Intel Xeon).", "HSE06 single point, 4 runs (163 atoms): 363 to 443 s each on 16 vCPUs (AMD EPYC)."]}